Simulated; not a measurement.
{"formula": "Hf2(PO4)2(SO4)", "space_group": "Cc", "property": "electronic permittivity and Born charges", "method": {"name": "HSE06 perturbation theory, with the ions held, on the structure from r²SCAN", "program": "dft", "known_error": "In our tests of HSE06 on 19 crystals without moments, the electronic permittivity was typically 2% from the measured one, and at worst 35% too low."}, "notes": ["The indices and the reflectance, at normal incidence, hold well below the gap and above the vibrations, and the polarisability is by Clausius and Mossotti's relation. A single permittivity is a mean over directions, and the single index and the reflectance follow from the mean electronic permittivity. The principal indices are listed lowest first, and the birefringence is their spread.", "Tensors have x along a and y in the plane of a and b, and a Born tensor is that of the atom at its site's listed position, with a row for each direction of the field. An element's sites are numbered in the structure's order.", "The structure's stability wasn't tested in HSE06.", "The values leave out spin–orbit coupling.", "The remaining notes are on the crystal's structure and ground state.", "The gap in r²SCAN is typically 20 to 30% too narrow, by our tests."], "structure": {"cell": {"a": 15.363, "b": 8.843, "c": 9.178, "beta": 124.27}, "sites": [["Hf", "4a", 0, 0.2397, 0], ["Hf", "4a", 0.2163, 0.2516, 0.6455], ["P", "4a", 0.1081, 0.0335, 0.8229], ["P", "4a", 0.2479, 0.3921, 0.3245], ["S", "4a", 0.4642, 0.1054, 0.8215], ["O", "4a", 0.0383, 0.1346, 0.8528], ["O", "4a", 0.0341, 0.0641, 0.1603], ["O", "4a", 0.0578, 0.3263, 0.4772], ["O", "4a", 0.1481, 0.3238, 0.1642], ["O", "4a", 0.1771, 0.0674, 0.483], ["O", "4a", 0.1761, 0.1324, 0.7888], ["O", "4a", 0.2485, 0.3671, 0.49], ["O", "4a", 0.2497, 0.4378, 0.7953], ["O", "4a", 0.3451, 0.3168, 0.3492], ["O", "4a", 0.3718, 0.1765, 0.804], ["O", "4a", 0.4614, 0.0576, 0.3474], ["O", "4a", 0.4623, 0.1299, 0.6622]], "relaxed_in": "r²SCAN", "starting_structure": "a calculated one from the Materials Project"}, "values": {"electronic_permittivity": 2.59, "refractive_index": 1.61, "principal_refractive_indices": [1.594, 1.615, 1.616], "birefringence": 0.022, "reflectance_below_the_gap": 0.054, "electronic_polarisability_Å3_per_formula_unit": 21.3, "electronic_permittivity_tensor": [[2.61, 0, -0.01], [0, 2.61, 0], [-0.01, 0, 2.54]], "born_charges_e": [{"site": "Hf1", "mean": 5.4, "tensor": [[5.57, -0.05, 0.16], [0.2, 5.31, 0.04], [0.05, 0.02, 5.32]]}, {"site": "Hf2", "mean": 5.5, "tensor": [[5.45, 0.23, -0.16], [-0.05, 5.68, 0.09], [-0.24, 0.03, 5.37]]}, {"site": "P1", "mean": 4.31, "tensor": [[4.16, -0.05, -0.5], [0.07, 4.65, -0.03], [-1.04, 0.06, 4.13]]}, {"site": "P2", "mean": 4.33, "tensor": [[4.59, 0.2, 0.14], [0.39, 4.28, -0.33], [0.56, -0.98, 4.11]]}, {"site": "S", "mean": 4.3, "tensor": [[4.53, 0.12, 0.18], [0.18, 4.32, -0.28], [0.58, -0.82, 4.05]]}, {"site": "O1", "mean": -2.13, "tensor": [[-2.75, 1.24, 0.93], [1.28, -2.02, -0.62], [1.22, -0.76, -1.62]]}, {"site": "O2", "mean": -2.0, "tensor": [[-1.09, -0.01, 0.07], [0.02, -2.45, 1.34], [0.09, 1.29, -2.46]]}, {"site": "O3", "mean": -1.78, "tensor": [[-1.86, 0.61, -1.15], [0.58, -1.3, 0.64], [-1.04, 0.56, -2.19]]}, {"site": "O4", "mean": -2.03, "tensor": [[-2.11, -0.68, -1.17], [-0.75, -1.57, -0.75], [-1.13, -0.59, -2.42]]}, {"site": "O5", "mean": -1.99, "tensor": [[-1.1, -0.03, 0.03], [-0.01, -2.51, -1.33], [0.09, -1.22, -2.36]]}, {"site": "O6", "mean": -2.13, "tensor": [[-2.68, -1.24, 0.88], [-1.3, -2.11, 0.67], [1.11, 0.74, -1.6]]}, {"site": "O7", "mean": -2.03, "tensor": [[-2.23, -0.62, 1.18], [-0.61, -1.43, 0.69], [1.02, 0.72, -2.41]]}, {"site": "O8", "mean": -2.15, "tensor": [[-1.18, 0.46, 0.14], [0.42, -3.65, -1.11], [0.1, -1.36, -1.63]]}, {"site": "O9", "mean": -2.12, "tensor": [[-3.4, 0.85, -1.0], [0.74, -1.38, 0.35], [-1.19, 0.54, -1.6]]}, {"site": "O10", "mean": -1.9, "tensor": [[-3.08, 0.93, -0.82], [0.88, -1.3, 0.37], [-1.07, 0.56, -1.33]]}, {"site": "O11", "mean": -1.87, "tensor": [[-0.98, 0.33, 0.08], [0.34, -3.33, -0.88], [0.05, -1.12, -1.29]]}, {"site": "O12", "mean": -1.7, "tensor": [[-1.84, -0.48, 1.01], [-0.5, -1.2, 0.59], [0.86, 0.56, -2.07]]}]}, "ground_state": {"method": "r²SCAN", "program": "dft", "energy_above_hull_meV_per_atom": 0, "magnetic_order": "none"}, "run_times": {"this_property": ["HSE06 single point (34 atoms, 9 k-points): 51 s on 16 vCPUs (Intel Xeon).", "HSE06 DFPT permittivity and Born charges with their ground state (34 atoms, 9 k-points, further k-points of its own for the field's response): 2.1 min on 32 vCPUs (Intel Xeon).", "Together these used 82 vCPU-minutes."]}}